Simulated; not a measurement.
{"material": "amorphous Si₆₈Al₂₆B₆ oxynitride with 45% N", "nominal_atomic_percent": {"Al": 10.39, "B": 2.4, "N": 27.01, "O": 33.02, "Si": 27.18}, "how_its_cells_were_made": "The learned potential PET-MAD-S 1.6 cooled 6 melts of about 100 atoms (starting temperature 4000 to 4400 K) at 110 to 120 K/ps, with its pressure corrected to DFT's, to 45% of their starting temperature, and then to 300 K in a few ps. VASP, in r²SCAN+rVV10 without spin, then relaxed each glass's atoms and volume at 0 K. Springs kept the hot anions from pairing. So fast a quench leaves more disorder than a real glass has, and the composition may really crystallise or unmix.", "cell": "Number 1 of 6. One cell's values scatter about the glass's.", "atoms_in_the_cell": {"Al": 10, "B": 3, "N": 27, "O": 33, "Si": 27}, "structure": {"method": "A learned potential's quench, last relaxed in r²SCAN+rVV10 by our DFT code.", "cubic_cell_side_angstrom": 10.601, "positions_angstrom": {"Al": [[7.37, 5.58, 4.15], [2.52, 10.43, 2.21], [3.21, 7.4, 1.29], [5.54, 1.7, 10.45], [7.92, 1.48, 0.88], [6.0, 2.95, 2.95], [9.57, 6.97, 2.14], [2.75, 2.53, 3.83], [4.34, 5.48, 3.59], [8.9, 3.49, 3.24]], "B": [[8.88, 7.61, 9.7], [8.06, 0.96, 8.76], [2.32, 7.08, 6.77]], "N": [[3.36, 3.48, 7.26], [4.06, 7.33, 3.04], [2.09, 1.58, 2.38], [2.0, 7.32, 5.34], [3.08, 4.28, 2.76], [5.64, 3.87, 9.48], [8.2, 3.46, 7.64], [3.42, 7.76, 7.35], [9.41, 7.84, 0.53], [10.14, 2.21, 3.21], [0.55, 9.91, 10.06], [7.64, 3.06, 1.86], [1.57, 2.32, 5.23], [7.33, 1.84, 9.72], [3.65, 7.83, 10.2], [7.7, 5.78, 6.1], [4.53, 8.76, 5.01], [10.58, 10.45, 4.83], [9.46, 6.82, 8.58], [8.69, 5.36, 2.53], [4.35, 1.57, 9.1], [0.38, 2.17, 0.11], [5.55, 8.75, 7.92], [0.76, 4.03, 1.53], [10.36, 7.74, 3.59], [2.86, 3.62, 10.23], [9.48, 1.27, 8.51]], "O": [[4.32, 5.4, 0.79], [9.11, 0.25, 0.36], [1.77, 6.49, 1.79], [1.92, 1.37, 7.88], [6.65, 7.11, 3.98], [2.89, 9.95, 9.14], [4.32, 2.78, 4.62], [4.89, 2.79, 1.37], [9.54, 2.09, 5.84], [10.1, 6.66, 6.01], [0.54, 4.96, 9.59], [5.44, 6.36, 8.98], [8.35, 4.3, 10.21], [1.51, 6.21, 7.49], [8.07, 8.34, 6.85], [4.1, 5.29, 5.3], [6.35, 0.56, 1.02], [1.21, 7.55, 9.65], [4.21, 10.52, 2.36], [7.85, 3.76, 4.66], [3.86, 10.57, 6.82], [6.73, 5.74, 0.71], [0.76, 5.3, 3.98], [7.42, 10.59, 8.12], [6.36, 9.29, 2.9], [5.91, 3.67, 6.46], [2.28, 9.05, 1.12], [5.91, 4.69, 3.32], [6.25, 1.31, 3.47], [2.06, 9.29, 3.6], [0.46, 3.33, 7.52], [7.76, 8.36, 9.45], [10.56, 9.86, 2.14]], "Si": [[1.11, 3.75, 10.46], [9.64, 2.53, 7.37], [4.4, 3.82, 5.91], [4.45, 7.65, 8.76], [5.75, 0.13, 2.52], [10.46, 0.82, 9.83], [5.53, 8.17, 3.73], [4.4, 9.04, 6.68], [3.07, 8.17, 4.3], [7.39, 3.47, 9.16], [0.26, 9.37, 3.69], [1.55, 5.1, 2.55], [1.83, 2.67, 6.87], [10.05, 9.43, 0.66], [0.05, 1.49, 4.75], [3.3, 0.56, 8.23], [8.76, 6.85, 6.9], [7.45, 4.15, 6.28], [3.99, 3.22, 8.89], [0.55, 6.37, 8.8], [0.64, 2.31, 1.9], [7.86, 4.65, 1.16], [5.53, 5.43, 10.27], [3.67, 3.9, 1.14], [2.11, 8.87, 10.05], [7.2, 8.99, 8.05], [0.48, 6.74, 4.76]]}}, "density": {"method": "The volume that VASP's r²SCAN+rVV10 gave after the learned potential's quench.", "known_error": "It was 4% from the measured density (root mean square) in 45 oxide glasses and dense films.", "g_per_cm3": 2.74}, "thermal_conductivity": {"method": "Calculated by the harmonic theory of Allen and Feldman, in r²SCAN+rVV10 without spin, by our plane-wave PAW DFT code. That relaxed the cell's atoms again at its volume, to 0.003 eV/Å, and found its force constants by perturbation theory, at 500 eV and Γ. They were interpolated to 4×4×4 wavevectors, with the long-ranged forces of the Born charges. A mode's diffusivity sums its couplings to the others by the heat flux, and we gave that sum's delta function a Gaussian's standard deviation of 1.7 meV, which is four spacings of the lower half of the modes. The modes have Bose–Einstein statistics, and the structure is frozen at every temperature. Anharmonicity, the long free paths of sound waves, any electrons' heat and a film's interfaces are left out.", "known_error": "It usually reads low, and it failed its check on films. For about 55 bulk oxide glasses at room temperature, it gave a median 0.8 of the measured value, and 0.65 to 1.1 for eight in ten. About a quarter of those were measured as diffusivities, which we multiplied by our own heat capacities. For 19 oxide and nitride films the median was 0.8 too, but that range was 0.5 to 1.6, and it predicted the changes between one laboratory's films no better than assuming none. In–Zn and In–Ga–Zn oxides read 0.45 to 0.75, and no oxide of Hf or Zr could be checked. Other temperatures are nearly unchecked, and the cold values can be much lower still, as Si₃N₄'s was at 100 K.", "at_300_k_w_per_m_k": 1.12, "along_x_y_and_z_at_300_k_w_per_m_k": [1.08, 1.08, 1.19], "by_temperature_w_per_m_k": {"100 K": 0.445, "150 K": 0.691, "200 K": 0.877, "250 K": 1.01, "300 K": 1.12, "400 K": 1.26, "500 K": 1.34, "600 K": 1.4}}, "dielectric_response": {"method": "Perturbation theory in r²SCAN+rVV10 by our DFT code, on a shifted 2×2×2 mesh, with the ions' part from the harmonic modes at Γ. One soft mode can dominate that part in a cell.", "known_error": "These weren't themselves checked against measurements. In 356 oxide cells both constants were a median 2% above those of a method in VASP, whose static constant erred by about 25% against measured oxides. That one was 1.6 to 1.8 times too high for five of nine films with much La or Zr, and only 0.4 to 0.6 of the four highest measured constants, those of Nb₂O₅, SrTa₂O₆, LaLuO₃ and a bismuth borate.", "electronic_dielectric_constant": 3.09, "static_dielectric_constant": 7.17, "mean_born_charges_e": {"Al": 2.76, "B": 2.26, "N": -2.18, "O": -1.87, "Si": 3.2}}, "run_times": ["r²SCAN+rVV10 relaxation, perturbation theory with a field and Allen–Feldman sums in our DFT code (100 atoms): 277 s on 16 vCPUs (AMD EPYC)."]}